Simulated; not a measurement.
{"formula": "Fe4Co2GeSi", "space_group": "P-4m2", "property": "plasma frequency and Fermi velocity", "method": {"name": "r²SCAN", "program": "The DFT code and BoltzTraP2 26.3.1", "known_error": "In our tests on 28 metals, its plasma frequencies missed the measured ones by 13% in the median and were mostly too high, most of all in the magnets Fe and FeSn, at 1.7 and 2.6 times the measured."}, "notes": ["BoltzTraP2 interpolated the bands from 3600 irreducible k-points. The sums over the Fermi surface are at 300 K, without spin–orbit coupling. The plasma frequency is Drude's, unscreened. All electrons are taken to have one mean free path λ, which isn't calculated. Correlations that make electrons heavier are left out.", "These are the figures of the magnetic order that is given, and can change much with that order.", "The remaining notes are on the crystal's structure and ground state.", "r²SCAN puts the magnetic metals Cr, Fe and Co too low in energy beside many of their compounds, so one that has been made can seem unstable, most of all where that element is among its competing phases.", "r²SCAN can give a metal moments that are too large, or that the real one lacks, and can choose the wrong order."], "structure": {"cell": {"a": 3.978, "c": 5.635}, "sites": [["Fe", "1a", 0, 0, 0], ["Fe", "1c", 0.5, 0.5, 0.5], ["Fe", "2g", 0, 0.5, 0.2549], ["Co", "2g", 0, 0.5, 0.7445], ["Ge", "1b", 0.5, 0.5, 0], ["Si", "1d", 0, 0, 0.5]], "relaxed_in": "r²SCAN", "starting_structure": "a calculated one from the Open Quantum Materials Database"}, "values": {"plasma_frequency_eV": 5.48, "rms_fermi_velocity_1e5_m_per_s": 4.39, "resistivity_times_mean_free_path_1e-16_ohm_m2": 9.38, "lowest_plasma_frequency_eV": 5.46, "highest_plasma_frequency_eV": 5.49, "resistivity_times_mean_free_path_along_best_axis_1e-16_ohm_m2": 9.24, "resistivity_times_mean_free_path_along_worst_axis_1e-16_ohm_m2": 9.45, "spin_polarisation_of_current_percent": 81}, "ground_state": {"method": "r²SCAN", "program": "dft", "energy_above_hull_meV_per_atom": 49, "magnetic_order": "ferromagnetic"}, "notes_on_the_results": {"notes": ["The plasma frequency is 5.49 eV in the ab plane and 5.46 along c, with a root mean square of 5.48.", "The resistivity times λ is 9.45 × 10⁻¹⁶ Ω m² in the ab plane and 9.24 along c, with a harmonic mean of 9.38.", "The mean plasma frequency is 5.21 eV for the majority spin and 1.69 eV for the minority spin, which add in squares. In these sums the two spins have 0.21 and 0.45 states per eV and atom, with root-mean-square velocities of 7.37 and 1.64 × 10⁵ m/s. With one relaxation time, the current's spin polarisation is 81%, in favour of the majority spin."]}, "run_times": {"this_property": ["r²SCAN single point with band energies, 17 runs (8 atoms, 972 k-points, spin-polarised): from 16 s (bands at 90 k-points) to 35 s (bands at 515 k-points) on 16 vCPUs (AMD EPYC), summing to 8.1 min.", "BoltzTraP2, band interpolation and Boltzmann transport, 4 runs (8 atoms, 10 bands): from 13 s (90 irreducible k-points) to 30 s (1,326 irreducible k-points) on 4 vCPUs (AMD EPYC), summing to 77 s.", "BoltzTraP2, band interpolation and Boltzmann transport (8 atoms, 10 bands, 3,600 irreducible k-points): 81 s on 32 vCPUs (AMD EPYC).", "Together these used 3.0 vCPU-hours."]}}